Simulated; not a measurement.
{"fragment": "cyclo[C(CHCH2)CHCHCHCHCH]", "formula": "C8H8", "face": "Ru(0001)", "about": "Part of a network of reactions for the thermal atomic layer deposition of Ru on itself. The slab was cut from the crystal at rev-vdW-DF2's lattice (a = 2.711, c = 4.276 Å), and is 6.4 Å thick, with its lowest 50% of atoms held. In rev-vdW-DF2's tests of this slab with Cl, CO and an adatom, a finer k-mesh than the energies' moved an energy of adsorption by up to 0.01 eV (0.5%), a wider cell (where the site was the same) by 0.01 eV (0.6%), and more held layers by 0.07 eV (3.3%), where the percentages are of those energies' mean size.", "method": "Plane-wave PAW DFT. rev-vdW-DF2 made the structures and vibrations, from starts that learned potentials proposed, and r²SCAN+rVV10, optB88-vdW and RPBE are single points on those structures. optB88-vdW is close kin to rev-vdW-DF2, so their agreement shows little, and RPBE has no dispersion, so it binds large fragments too weakly. A star marks what is adsorbed. Each fragment is alone in its cell on a clean face, where a film that grows is crowded and rough. Energies are electronic, with no zero-point energy unless they say so. The slab is Ru64, with its lowest 32 atoms held, in a cell of 1.02 nm² by 22.5 Å, with a dipole correction. Its k-mesh is 2×2 shifted for structures and 3×3 shifted for energies, which are extrapolated from a Gaussian smearing of 0.2 eV. Each energy had a search for lower electronic states. rev-vdW-DF2's also tested for a magnet, and the other methods have spin only where it found one. Free molecules and solids were relaxed in rev-vdW-DF2 too, in cells and meshes of their own, and each method has one cutoff for them and the slab. Atoms count as bonded within 1.22 times the sum of their covalent radii plus 0.1 Å, and hollows of different stacking aren't told apart. Wavenumbers are with the slab held still, so by the reduced mass the stretch of a bond to one of its atoms is too low, by up to about half where that atom is much the lighter.", "search": "The learned potential PET-MAD relaxed 112 starts, which were made by docking it at random sites. It then tried 96 changes to the lowest. Another learned potential relaxed 144 more starts. DFT relaxed 5 of the proposed structures.", "known_errors": ["Against 9 binding energies of H, O and small molecules on Ru, Rh and Ir, derived from measurements, the mean absolute error was 0.33 eV (29% of the mean size) in rev-vdW-DF2, 0.49 (43%) in r²SCAN+rVV10, 0.33 (29%) in optB88-vdW and 0.29 (25%) in RPBE. In rev-vdW-DF2, all of them were too strong. RPBE's error is mostly that of NH₃ and two alkanes, which it binds too weakly or not at all. In rev-vdW-DF2, 7 differences between them of over 0.2 eV (0.61 on average) were 25% off, and 100% had the right sign. So rev-vdW-DF2 missed our pass mark (0.2 eV and 25%, with differences under 50% off and 85% right in sign). Trends between faces are barely tested. No measured case had a halogen, a precursor or a large ligand, or was on Mo or a compound.", "A random 75 early fragments were searched again, about three times as hard and from another seed. In rev-vdW-DF2 that found a state over 0.1 eV lower (3% of a mean formation energy) in 6 of them, by at most 0.8 eV. The larger ones among them had had about 50 to 65 starts on PET-MAD, where later ones have 112."], "first_starts_that_became_something_else_on_PET-MAD": {"cyclo[C(CHCH2)CCHCHCHCH]* + H*": 5, "cyclo[C(CHCH2)CHCCHCHCH]* + H*": 4, "cyclo[C(CHCH2)CHCHCCHCH]* + H*": 3, "cyclo[C(CHCH2)CCCHCHCH]* + 2 H*": 1, "others": 1}, "adsorption_energy_eV": {"reaction": "cyclo[C(CHCH2)CHCHCHCHCH](g) → cyclo[C(CHCH2)CHCHCHCHCH]*", "rev-vdW-DF2": -3.76, "r²SCAN+rVV10": -4.32, "optB88-vdW": -3.39, "RPBE": -1.31, "range": "3.01 eV, 94% of their mean size (0.93 eV without RPBE)", "signs": "agree"}, "formation_energy_eV": {"reaction": "8 CH4(g) → cyclo[C(CHCH2)CHCHCHCHCH]* + 12 H2(g)", "rev-vdW-DF2": 5.15, "r²SCAN+rVV10": 5.81, "optB88-vdW": 5.4, "RPBE": 8.51, "range": "3.36 eV, 54% of their mean size (0.66 eV without RPBE)", "signs": "agree"}, "desorption": {"about": "Whole, by detailed balance with an ideal gas, assuming that every collision sticks with no barrier, on 15 sites a nm². It may react sooner. The adsorbate's atoms vibrate harmonically on a rigid slab, with imaginary modes and those under 50 cm⁻¹ raised to that, which understates the entropy of what is loosely bound.", "°C": [200, 300, 400], "rev-vdW-DF2_zero_point_change_on_adsorbing_eV": -0.08, "free_energy_of_adsorption_at_10_Pa_eV": {"rev-vdW-DF2": [-2.31, -2.0, -1.68], "r²SCAN+rVV10": [-2.87, -2.56, -2.24], "optB88-vdW": [-1.95, -1.63, -1.32], "RPBE": [0.13, 0.45, 0.76]}, "log10_rate_constant_per_s": {"rev-vdW-DF2": [-20.7, -13.7, -8.8], "r²SCAN+rVV10": [-26.7, -18.6, -13.0], "optB88-vdW": [-16.8, -10.5, -6.0], "RPBE": [5.3, 7.8, 9.5], "range": [32.0, 26.4, 22.5], "range_without_RPBE": [9.9, 8.1, 7.0]}}, "in_rev-vdW-DF2": {"bonded": "C to 3 Ru; C to 1 Ru (×5)", "bonds_to_the_slab_Å": {"C1–Ru(s)": [2.31, 2.45, 2.52], "C4–Ru(s)": [2.14], "C7–Ru(s)": [2.18], "C9–Ru(s)": [2.5], "C11–Ru(s)": [2.17], "C15–Ru(s)": [2.15]}, "own_bonds_Å": {"C1–C4": 1.46, "C4–C6": 1.45, "C6–C7": 1.45, "C7–C9": 1.43, "C9–C11": 1.45, "C11–C13": 1.44, "C6–C15": 1.45, "C13–C15": 1.44}, "bader_charge_e": -0.61, "bader_charges_e": {"C1": -0.25, "C4": -0.11, "C6": -0.05, "C7": -0.11, "C9": -0.1, "C11": -0.1, "C13": -0.11, "C15": -0.12}, "work_function_eV": {"clean": 5.3, "with_it": 4.08}, "d_band_centre_of_the_bonded_atoms_when_clean_eV": -1.46, "largest_move_of_a_slab_atom_Å": 0.07, "wavenumbers_cm-1": "89 94 124 251 259 270 281 348 425 472 484 522 541 558 632 655 726 742 756 763 805 845 852 913 956 969 972 1012 1088 1103 1114 1163 1247 1315 1323 1342 1360 1389 1400 1433 2687 2885 2981 2999 3045 3052 3052 3067", "poses_and_their_eV_above_it_on_the_structures_mesh": [["C to 3 Ru; C to 1 Ru (×5)", 0.0], ["C to 2 Ru; C to 1 Ru (×5)", 0.02], ["C to 3 Ru; C to 1 Ru (×6)", 0.18], ["C to 3 Ru; C to 1 Ru (×5)", 0.18], ["C to 2 Ru; C to 1 Ru (×7)", 0.35]], "structure_Å": "C1 0.00 0.00 1.87; H2 -0.89 0.53 2.27; H3 0.91 0.62 2.09; C4 0.07 -1.42 2.20; H5 -0.79 -1.89 2.67; C6 1.31 -2.17 2.15; C7 1.26 -3.62 2.22; H8 0.35 -4.09 2.60; C9 2.47 -4.38 2.17; H10 2.42 -5.44 2.44; C11 3.77 -3.74 2.18; H12 4.62 -4.28 2.61; C13 3.81 -2.31 2.12; H14 4.75 -1.81 2.39; C15 2.61 -1.51 2.15; H16 2.68 -0.50 2.57; Ru(s) -0.09 -1.43 0.06; Ru(s) -1.42 0.93 0.02; Ru(s) 1.28 0.95 0.01; Ru(s) 1.26 -3.83 0.05; Ru(s) 4.02 -3.80 0.03; Ru(s) 2.67 -1.40 0.01"}, "run_times": ["a search for a fragment's poses with the learned potential PET-MAD (80 atoms): 510 s on 16 vCPUs (AMD EPYC).", "relaxations with a learned potential, and not DFT (80 atoms): 20 s on one shared H100.", "rev-vdW-DF2 relaxation of a slab, 6 runs (64 to 80 atoms): 29 to 121 s each on 16 vCPUs (AMD EPYC).", "rev-vdW-DF2 single point on a slab, with a search for lower electronic states, 3 runs (64 to 80 atoms): 16 to 310 s each on 16 vCPUs (AMD EPYC).", "r²SCAN+rVV10 single point on a slab, with a search for lower electronic states, 2 runs (64 to 80 atoms): 114 to 130 s each on 16 vCPUs (AMD EPYC).", "optB88-vdW single point on a slab, with a search for lower electronic states, 2 runs (64 to 80 atoms): 32 to 51 s each on 16 vCPUs (AMD EPYC).", "RPBE single point on a slab, with a search for lower electronic states, 2 runs (64 to 80 atoms): 24 to 47 s each on 16 vCPUs (AMD EPYC).", "rev-vdW-DF2 force constants of an adsorbate by finite differences in the DFT code, 3 runs (80 atoms): 324 to 546 s each on 16 vCPUs (AMD EPYC)."]}